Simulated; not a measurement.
{"formula": "Y2Ni12Si7", "space_group": "P-6", "property": "electric field gradients and quadrupole couplings", "method": {"name": "r²SCAN", "program": "our DFT code", "known_error": "In our tests on 74 crystals, 83 quadrupole couplings of various elements lay typically 10% from the measured ones, and within 25% four times in five, though small ones can be far off."}, "notes": ["The gradients are for atoms at rest. Vzz is the tensor's principal value of largest size. A coupling is the size of eQVzz/h, for the isotope's tabulated quadrupole moment Q (Stone, IAEA, INDC(NDS)-0833, 2021). A site's number counts its element's sites in the structure's order.", "The gradient at Ni1, Ni2, Ni3 and Ni4 is less sure than the known error says. In our repeats of gradients over 0.3 × 10²¹ V/m² that passed our other checks, our DFT code's and VASP's sizes differed by over a quarter at 17 of 48 sites of Ni and 12 of 44 of Ir, against 4% of all others."], "caution": "Some of these results are doubtful; see the notes after them.", "values": {"sites": {"Y1": {"Vzz_1e21_V_per_m2": 0.02}, "Y2": {"Vzz_1e21_V_per_m2": -3.56, "asymmetry": 0.0}, "Ni1": {"Vzz_1e21_V_per_m2": -3.17, "asymmetry": 0.38, "Vzz_axis": "at right angles to c", "isotope": "61Ni", "quadrupole_coupling_size_MHz": 12.4, "highest_NQR_line_MHz": 6.36}, "Ni2": {"Vzz_1e21_V_per_m2": -1.72, "asymmetry": 0.29, "Vzz_axis": "at right angles to c", "isotope": "61Ni", "quadrupole_coupling_size_MHz": 6.73, "highest_NQR_line_MHz": 3.41}, "Ni3": {"Vzz_1e21_V_per_m2": 0.93, "asymmetry": 0.44, "Vzz_axis": "along c", "isotope": "61Ni", "quadrupole_coupling_size_MHz": 3.65, "highest_NQR_line_MHz": 1.88}, "Ni4": {"Vzz_1e21_V_per_m2": 2.12, "asymmetry": 0.78, "Vzz_axis": "along c", "isotope": "61Ni", "quadrupole_coupling_size_MHz": 8.31, "highest_NQR_line_MHz": 4.55}, "Si1": {"Vzz_1e21_V_per_m2": 1.05, "asymmetry": 0.0}, "Si2": {"Vzz_1e21_V_per_m2": -2.38, "asymmetry": 0.18}, "Si3": {"Vzz_1e21_V_per_m2": 1.08, "asymmetry": 0.93}}}, "structure": {"cell": {"a": 9.129, "c": 3.664}, "sites": [["Y", "1a", 0, 0, 0], ["Y", "1d", "1/3", "2/3", 0.5], ["Ni", "3j", 0.1105, 0.3886, 0], ["Ni", "3j", 0.3888, 0.2031, 0], ["Ni", "3k", 0.0396, 0.7583, 0.5], ["Ni", "3k", 0.5537, 0.1273, 0.5], ["Si", "1e", "2/3", "1/3", 0], ["Si", "3j", 0.0604, 0.6114, 0], ["Si", "3k", 0.2656, 0.0341, 0.5]], "relaxed_in": "r²SCAN", "starting_structure": "a calculated one from the Alexandria database"}, "ground_state": {"method": "r²SCAN", "program": "our DFT code", "energy_above_hull_meV_per_atom": 13, "magnetic_order": "none"}, "notes_on_the_results": {"notes": ["By Löwdin's projections, Ni1's d orbitals hold 8.89 electrons, and dxy + dx²−y² − (dxz + dyz)/2 − dz² is −0.01, with z along the axis of Vzz; Ni2's d orbitals hold 8.90 electrons, and dxy + dx²−y² − (dxz + dyz)/2 − dz² is 0.00, with z along the axis of Vzz; Ni4's d orbitals hold 8.89 electrons, and dxy + dx²−y² − (dxz + dyz)/2 − dz² is +0.05, with z along the axis of Vzz. These counts move charge from anions to cations, so they compare only between sites with like neighbours, and to about 0.03 electron. A positive imbalance makes Vzz more positive, but uneven p orbitals, which aren't counted, often outweigh it.", "At Y1, Y2, Si1, Si2 and Si3, a coarser mesh of k-points may change the gradient by up to a quarter, or by 0.04 × 10²¹ V/m² where it is small.", "At Y1 the asymmetry comes out as 0.00. Only Vzz is given as a value, and it shows only that the gradient is near zero, since in a metal so small a one may be mostly the k-mesh's noise.", "Where the asymmetry is near 1, Vzz's sign and axis say little."]}, "run_times": {"this_property": ["Our DFT code, r²SCAN single point with electric field gradients, 2 runs (21 atoms): 43 s (504 k-points) and 62 s (833 k-points) on 16 vCPUs (AMD EPYC).", "Our DFT code, r²SCAN single point (21 atoms, 504 k-points): 41 s on 16 vCPUs (AMD EPYC).", "Together these used 39 vCPU-minutes."]}}